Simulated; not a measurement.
{"title": "Diffusion of Ni through Pd₂Si, by Pd vacancies", "series": ["Guests in Pd₂Si, on the Pd site", "Ni in silicides, on a metal's site"], "method": "Plane-wave PAW DFT in our DFT code, in a neutral periodic cell of the ideal crystal, of fixed size, at 0 K, with no zero-point energy or spin–orbit coupling. The learned potential PET-OMat-S 1.0 proposed starting structures, and gives none of the values. r²SCAN relaxed them with quicker settings: a 2×2×2 k-mesh, a smearing of 0.2 eV, coarser grids, larger cores for a host's late metals, and plane waves that fade out around 390 eV. r²SCAN's energies are single points at those structures, on a 6×6×5 mesh (interpolated from a coarser one) with that cutoff at 510 eV and a search for lower electronic and magnetic states, and are extrapolated from a smearing of 0.1 eV to none. PBEsol, RPBE and optB86b-vdW gave single points on the coarse mesh, with spin only where r²SCAN has moments and with those structures stretched to each one's own lattice, and take r²SCAN's correction for the mesh.", "search": "The potential found 22 forms and tried 87 paths between them. r²SCAN then made 19 relaxations, screened the saddles that could matter by single points, and made 20 climbing-image elastic bands, from bent starts. No saddle's vibrations were calculated. The search allows one vacancy, within 5.1 Å of the guest, and at most one host atom on a wrong site, so it leaves out clusters of vacancies. This is diffusion through the perfect lattice, while in a real film grain boundaries are often much faster.", "definitions": "The migration barrier is the highest saddle of the lowest path found on which the guest can travel without end, over the defect's lowest form. The pair has to travel as a whole, so the vacancy must also get round the guest, or leave it and come back. A binding energy is positive where the two attract. The activation energies are the highest saddle over the lone guest on its site, with and without the cost of making the vacancy, and hold at low temperature while few guests are paired. But where a vacancy costs less than the binding energy, most guests on these sites are paired in equilibrium, so the one with equilibrium vacancies counts from the pair, and equals the migration barrier. Clusters aren't allowed for. A guest that prefers another sort of site has to pay that difference too. A removed host atom goes to a reservoir at either of two limits. Each is where the host meets that pure element (face-centred cubic Pd; diamond-cubic Si) or, if that comes first, where the other element's vacancies cost nothing. Each method has its own limits, which are named as in r²SCAN. These are outer bounds, which ignore antisites, the host's other compounds and any that the guest would form. A relaxation volume is by how much the defect would swell the crystal at a fixed shape (which the bulk modulus also assumes), and directions are on the conventional cell's three axes.", "known_errors": "Against measurements, the main method's activation energies with equilibrium vacancies, taken at a pure element's chemical potential or midway between the two and not at these records' narrower limits, were 51% off on average (2.25 eV, and at worst 101% too high, for Mo in MoSi₂) for 10 cases in TiC, ZrC, NbC, NiAl, MoSi₂, TiSi₂, CoSi₂ and TiN, and 9 were too high. That misses our mark for the values. The other functionals erred alike. The cell's size and the search's limits explain a part. The rest, which wasn't tested, is probably that real samples are off stoichiometry, and diffuse by clusters of defects or along boundaries. So diffusion in a real film may be many decades faster. The barrier wasn't checked apart from the other terms. In tests, a final mesh 1.6 times as dense moved 9 barriers by 0.01 eV on average (0.4% of their size, and 0.03 eV at most), and 21 vacancies' formation energies by 0.03 eV on average (1.4% of their size, and 0.13 eV at most). Cells of twice the size moved 14 barriers by 0.09 eV on average (3.0% of their size, and 0.39 eV at most), and 12 vacancies' formation energies by 0.07 eV on average (2.3% of their size, and 0.29 eV at most). VASP in our DFT code's place moved 7 barriers by 0.01 eV on average (0.3% of their size, and 0.02 eV at most), and 4 vacancies' formation energies by 0.01 eV on average (0.3% of their size, and 0.02 eV at most). The search can miss a lower path or form. Of 53 routes that a test searched again, twice as hard and with other potentials, 4 ended with a saddle or a resting form over 0.1 eV lower, and 2 with one that much higher, by up to 23% of the barrier. Binding energies are less sure in proportion. The denser mesh moved 7 of them by 0.03 eV on average (9% of their size, and 0.06 eV at most), and the larger cells moved 10 by 0.04 eV (10%, and 0.14 eV at most).", "host": {"name": "Pd₂Si", "structure": "Fe₂P type", "space_group": "P-62m (189)", "r²SCAN lattice constants, Å": [6.468, 6.468, 3.505], "r²SCAN bulk modulus, GPa": 194, "supercell": "108 sites, at least 11.2 Å from their images", "formation energy, eV per atom": {"r²SCAN": -0.69, "PBEsol": -0.76, "RPBE": -0.66, "optB86b-vdW": -0.67}, "r²SCAN mean Bader charges, e": {"Pd": -0.38, "Si": 0.77}, "r²SCAN chemical potentials, in eV from the pure elements'": {"Pd-rich": {"Pd": 0.0, "Si": -2.08}, "Si-rich": {"Pd": -1.04, "Si": 0.0}}}, "values": {"migration barrier, eV": {"r²SCAN": 1.14, "PBEsol": 1.37, "RPBE": 1.02, "optB86b-vdW": 1.23}, "vacancy's formation energy, eV": {"against pure Pd": {"r²SCAN": 1.57, "PBEsol": 1.71, "RPBE": 1.44, "optB86b-vdW": 1.64}, "Pd-rich": {"r²SCAN": 1.57, "PBEsol": 1.71, "RPBE": 1.44, "optB86b-vdW": 1.64}, "Si-rich": {"r²SCAN": 0.54, "PBEsol": 0.57, "RPBE": 0.45}}, "activation energy with equilibrium vacancies, eV": {"Pd-rich": {"r²SCAN": 2.66, "PBEsol": 3.03, "RPBE": 2.42, "optB86b-vdW": 2.78}, "Si-rich": {"r²SCAN": 1.62, "PBEsol": 1.89, "RPBE": 1.43, "optB86b-vdW": 1.77}}, "binding energy of the lowest pair, eV": {"r²SCAN": 0.05, "PBEsol": 0.05, "RPBE": 0.05, "optB86b-vdW": 0.08}, "activation energy at a fixed concentration of vacancies, eV": {"r²SCAN": 1.09, "PBEsol": 1.32, "RPBE": 0.98, "optB86b-vdW": 1.15}, "the path's highest hop that moves the guest": {"in which": "the guest moves 2.79 Å", "its top over the lowest pair, eV": {"r²SCAN": 1.12, "PBEsol": 1.12, "RPBE": 1.01, "optB86b-vdW": 1.06}}, "directions": "That barrier is for travel along [0 0 1] or any equivalent. A vacancy that goes further than 5.1 Å from the guest wasn't tried, and might open more directions at that barrier.", "migration barrier in all three dimensions (an upper bound), eV": {"r²SCAN": 1.4, "PBEsol": 1.57, "RPBE": 1.25, "optB86b-vdW": 1.48}}, "rates": {"about": "Each is log₁₀ of a rate in s⁻¹, as ν exp(−E/kT) with that functional's energy. ν is 2.3 THz, the frequency in a sine-shaped well of the limiting hop's r²SCAN height, length and mass. That leaves out the entropy and the number of equivalent hops, which can add two or more decades, and an error of 0.1 eV is 0.75 decades at 400 °C.", "one pair's passages over the highest saddle": {"100 °C": {"r²SCAN": -3.0, "PBEsol": -6.1, "RPBE": -1.5, "optB86b-vdW": -4.3}, "400 °C": {"r²SCAN": 3.9, "PBEsol": 2.1, "RPBE": 4.7, "optB86b-vdW": 3.1}, "800 °C": {"r²SCAN": 7.0, "PBEsol": 6.0, "RPBE": 7.6, "optB86b-vdW": 6.6}}}, "the lowest form, in r²SCAN": {"form": "The guest is on a site of Pd, 0.05 Å from its centre. Empty site: Pd (4.8 Å from the guest).", "guest's nearest atoms' distances, Å": {"Si": [2.33, 2.33, 2.33, 2.35], "Pd": [2.73, 2.74, 2.77, 2.77, 2.78, 2.78, 2.87, 2.92]}, "guest's Bader charge, e": -0.17, "guest's Bader volume, Å³": 11.4, "guest's moment, μB": 0.0, "relaxation volume, Å³": -7.2, "atoms around the guest (x y z from it, Å)": "Si 1.60 -0.03 1.69; Si -1.49 -1.80 0.03; Si -1.50 1.78 -0.01; Si 1.58 0.03 -1.74; Pd 0.23 -2.08 -1.75; Pd 0.27 2.10 1.73; Pd 0.26 2.12 -1.76; Pd -2.20 -0.02 1.69; Pd -2.16 -0.09 -1.74; Pd 0.35 -2.18 1.69; Pd 2.44 1.51 0.01; Pd 2.50 -1.50 -0.07"}, "the highest saddle, in r²SCAN": {"on a hop in which": "an atom of Pd moves 2.57 Å", "guest's nearest atoms' distances, Å": {"Si": [2.35, 2.38, 2.47, 2.49], "Pd": [2.67, 2.71, 2.73, 2.76, 2.9, 2.95, 3.05]}, "guest's Bader charge, e": -0.04, "guest's Bader volume, Å³": 12.0, "guest's moment, μB": 0.0, "relaxation volume, Å³": -0.9, "atoms around the guest (x y z from it, Å)": "Si 0.70 -1.53 1.64; Si 0.70 -1.47 -1.73; Si 0.68 2.13 1.04; Si -2.46 0.38 -0.08; Pd -1.74 -1.16 1.66; Pd 1.95 1.64 -0.92; Pd -1.73 -1.15 -1.77; Pd 2.20 0.41 1.61; Pd -1.57 1.78 1.67; Pd -1.46 1.78 -1.85; Pd -0.51 -3.01 -0.07; Pd 2.58 -1.74 -0.19; Pd 0.02 0.16 3.43"}, "path": {"about": "Energies here are r²SCAN's with the quicker settings, over form A, which is the lowest with the final ones. These hops can be repeated without end, and each round advances the guest by 3.51 Å along [0 0 1] on average.", "forms": {"A": {"energy, eV": 0.0, "form": "The guest is on a site of Pd, 0.05 Å from its centre. Empty site: Pd (4.8 Å from the guest)."}, "B": {"energy, eV": 0.16, "form": "The guest is on a site of Pd, 0.04 Å from its centre. Empty site: Pd (2.8 Å from the guest)."}, "C": {"energy, eV": 0.02, "form": "The guest is on a site of Pd, 0.03 Å from its centre. Empty site: Pd (4.2 Å from the guest)."}, "D": {"energy, eV": 0.11, "form": "The guest is on a site of Pd, 0.02 Å from its centre. Empty site: Pd (2.8 Å from the guest)."}, "E": {"energy, eV": 0.55, "form": "The guest is on a site of Pd, 0.08 Å from its centre. Empty site: Pd (2.8 Å from the guest)."}, "F": {"energy, eV": 0.41, "form": "The guest is on a site of Pd, 0.25 Å from its centre. Empty site: Pd (3.3 Å from the guest)."}}, "hops": [{"from": "A", "to": "B", "in which": "an atom of Pd moves 3.18 Å", "top, eV": 1.17}, {"from": "B", "to": "C", "in which": "an atom of Pd moves 2.6 Å", "top, eV": 0.93}, {"from": "C", "to": "B", "in which": "an atom of Pd moves 2.6 Å", "top, eV": 0.93}, {"from": "B", "to": "D", "in which": "an atom of Pd moves 3.11 Å", "top, eV": 1.07}, {"from": "D", "to": "E", "in which": "the guest moves 2.79 Å", "top, eV": 1.14}, {"from": "E", "to": "F", "in which": "an atom of Pd moves 2.57 Å", "top, eV": 1.21}, {"from": "F", "to": "E", "in which": "an atom of Pd moves 2.57 Å", "top, eV": 1.21}, {"from": "E", "to": "D", "in which": "the guest moves 2.79 Å", "top, eV": 1.14}, {"from": "D", "to": "B", "in which": "an atom of Pd moves 3.11 Å", "top, eV": 1.07}, {"from": "B", "to": "A", "in which": "an atom of Pd moves 3.18 Å", "top, eV": 1.17}]}, "run_times": ["r²SCAN relaxation of the perfect supercell, in our DFT code (108 atoms): 83 s on 16 vCPUs (AMD EPYC).", "r²SCAN single points at the full cutoff, on the fine mesh with a search for lower electronic states, and on the coarse mesh, in our DFT code, 13 runs (107 to 108 atoms): 32 to 76 s each on one H100.", "single points in PBEsol, RPBE, optB86b-vdW, in our DFT code, 4 runs (107 to 108 atoms): 10 to 92 s each on one H100.", "relaxations of a reference crystal or molecule in each functional, in our DFT code, 8 runs (1 to 9 atoms): 6 to 66 s each on 8 vCPUs (AMD EPYC, AMD EPYC 9755, Intel Xeon).", "a search for forms and paths with the learned potential PET-OMat-S 1.0, which only proposes structures (107 atoms): 719 s on 8 vCPUs (AMD EPYC).", "a stretch of the search for the lowest path, which is many r²SCAN relaxations and elastic bands, in our DFT code (107 atoms): 424 s on one H100.", "a search for single sites' forms with the learned potential PET-OMat-S 1.0, which only proposes structures, 2 runs (107 to 108 atoms): 108 to 696 s each on 4 vCPUs (AMD EPYC, Intel Xeon).", "r²SCAN relaxations of one site, in our DFT code, 2 runs (107 to 108 atoms): 470 to 579 s each on 8 vCPUs (AMD EPYC 9755, Intel Xeon)."]}